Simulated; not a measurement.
{"formula": "BaSrCaSeO6", "space_group": "F-43m", "property": "second-order optical susceptibility", "method": {"name": "r²SCAN perturbation theory to third order, for the electrons at low frequency with the ions held", "program": "The DFT code, with our own scripts for the figures over directions", "known_error": "In our tests on 17 crystals with gaps over 1.5 eV in r²SCAN, a main entry was typically 15% from the one measured with infrared light and at worst 3 times it, in NaNO₂, and small entries were far rougher."}, "notes": ["The response has local fields but no excitons, and keeps r²SCAN's own gap, which is about 3.3 eV on its k-mesh, though a mesh can miss the band edges.", "d is half of χ⁽²⁾, in Voigt's notation with x, y and z along a, b and c. Symmetry, and Kleinman's at low frequency, gives the entries that aren't listed, and all change sign in the inverted crystal.", "A powder's d is Kurtz and Perry's root mean square over orientations, which ignores phase matching. The largest d is a size, without its sign.", "Miller's ratio is the powder's d over the cube of the mean linear susceptibility.", "A direction in square brackets is a lattice vector's.", "The remaining notes are on the crystal's structure and ground state.", "The gap in r²SCAN is typically 20 to 30% too narrow, by our tests."], "caution": "The crystal's structure or ground state is in some doubt; see the notes after the results.", "structure": {"cell": {"a": 8.111}, "sites": [["Ba", "4a", 0, 0, 0], ["Sr", "4b", 0.5, 0.5, 0.5], ["Ca", "4c", 0.25, 0.25, 0.25], ["Se", "4d", 0.75, 0.75, 0.75], ["O", "24g", 0.5273, 0.25, 0.25]], "relaxed_in": "r²SCAN", "starting_structure": "a calculated one from the Materials Project"}, "values": {"powder_d_pm_per_V": 0.45, "largest_d_with_pump_and_harmonic_polarised_alike_pm_per_V": 0.62, "light_polarised_for_that_d": "along [111]", "d_pm_per_V": {"d14": -0.53}, "refractive_index": 1.931, "miller_ratio_pm_per_V": 0.022}, "ground_state": {"method": "r²SCAN", "program": "dft", "energy_above_hull_meV_per_atom": 10, "magnetic_order": "none"}, "notes_on_the_results": {"notes": ["The remaining notes are on the crystal's structure and ground state.", "Learned potentials relaxed some other structures of this formula and put them higher, and DFT didn't calculate them, so one may still be lower."]}, "run_times": {"this_property": ["r²SCAN DFPT Raman tensors and χ⁽²⁾ with their ground state (10 atoms, 3×3×3 k-mesh, 4×4×4 k-mesh for the density and further k-points of its own for the field's response): 21 s on 16 vCPUs (AMD EPYC)."]}}